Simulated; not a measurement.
{"formula": "NaLiPaS3", "space_group": "P2_1/m", "property": "relaxed structure and formation energy", "method": {"name": "r²SCAN", "program": "dft", "known_error": "On compounds of Pa to Cm in our tests, with or without rVV10, it missed over 50 measured formation enthalpies by 0.07 to 0.08 eV per atom and 147 volumes by 2.2% on average. Its competing phases and elements may have used any of our builds. Put on one zero, their energies agreed within 0.13 meV per atom in nine of ten, but about one magnetic run in fifty ended in another state."}, "notes": ["The values with spin–orbit coupling rest on a further run, with no atom moved and the spins started along c. All the others leave it out. With Pa to Cm we haven't tested the coupling's effect on the formation energy against measurement, and it can differ much between functionals and between programs.", "The hull is built from a list of measured and predicted phases of these elements, in the same method. Most of those were relaxed by a learned potential and then loosely by DFT, which in a few left the potential's cell as it was.", "In our tests the cohesive energies of Th to Cm missed by up to 1 eV per atom.", "A label such as S1 counts that element's sites, in the structure's order.", "The formation energy is relative to bcc Na, bcc Li, tetragonal Pa and orthorhombic S₈.", "Our list of phases has no other structure of this formula, so none was compared.", "Few compounds of Pa have been made, so a missing competing phase is likelier than usual.", "A partly filled 5f shell has several states in r²SCAN, and a calculation can end in one that is up to 0.1 eV per atom above the lowest, with another gap and another ranking of the magnetic orders.", "The moments on protactinium are the spins alone, without the orbital moment, which opposes the spin and is usually as large or larger. The real moments on protactinium, and their order, may be quite different, or they may vanish.", "Protactinium has no stable isotope, so this crystal is radioactive.", "Its gap is called direct or indirect in the zone of the magnetic cell, which is twice as large as the crystal's primitive cell and folds its bands. r²SCAN puts the filled 5f levels of protactinium too high and the empty ones too low, so the real gap may be much wider than r²SCAN's.", "With spin–orbit coupling a gap in r²SCAN is usually too narrow, so it needn't be nearer the real one than the gap without.", "r²SCAN can choose the wrong magnetic order, or give one to a crystal that really has none."], "caution": "Some of these results are doubtful; see the notes after them.", "structure": {"cell": {"a": 6.94, "b": 4.089, "c": 9.585, "beta": 93.3}, "sites": [["Na", "2e", 0.0937, 0.25, 0.1812], ["Li", "2e", 0.8066, 0.25, 0.4704], ["Pa", "2e", 0.3998, 0.25, 0.8136], ["S", "2e", 0.0739, 0.25, 0.6616], ["S", "2e", 0.457, 0.25, 0.3312], ["S", "2e", 0.7269, 0.25, 0.008]], "relaxed_in": "r²SCAN", "before_relaxation": {"source": "a calculated one from the Alexandria database", "space_group": "P2_1/m", "cell": {"a": 7.146, "b": 4.043, "c": 9.932, "beta": 99.81}, "sites": [["Na", "2e", 0.1221, 0.25, 0.1824], ["Li", "2e", 0.8423, 0.25, 0.4421], ["Pa", "2e", 0.3784, 0.25, 0.8293], ["S", "2e", 0.0427, 0.25, 0.6703], ["S", "2e", 0.5096, 0.25, 0.3153], ["S", "2e", 0.7288, 0.25, 0.005]]}}, "values": {"formation_energy_eV_per_atom": -1.709, "energy_above_hull_meV_per_atom": 30, "cohesive_energy_eV_per_atom": 4.69, "band_gap_eV": 0.63, "gap_is_direct": false, "least_direct_gap_eV": 0.64, "density_g_per_cm3": 4.37, "volume_Å3_per_atom": 22.63, "magnetic_order": "antiferromagnetic", "kind_of_order_is_decided_in_this_method": true, "net_moment_μB_per_formula_unit": 0.0, "formation_energy_with_spin_orbit_eV_per_atom": -1.707, "band_gap_with_spin_orbit_eV": 0.5, "dimensions_of_bonding": 3, "is_polar": false, "nearest_neighbours_Å": {"Li–S": 2.53, "Pa–S": 2.62, "Na–S": 2.83}, "neighbours": {"Na": "6 S (3 at 2.83, 1 at 2.96 and 2 at 3.05 Å) [NaS₆ octahedron, angles 84 to 96°]", "Li": "4 S (1 at 2.53, 2 at 2.57 and 1 at 2.70 Å) [LiS₄, with angles of 94, 96, 106 and 163°]", "Pa": "6 S at 2.62 to 2.85 Å [PaS₆ octahedron, angles 82 to 99°]", "S1": "3 Li (1 at 2.53 and 2 at 2.57 Å), 1 Pa at 2.62 Å and 2 Na at 2.83 Å", "S2": "2 Pa at 2.69 Å, 1 Li at 2.70 Å and 1 Na at 2.83 Å", "S3": "3 Pa (2 at 2.84 and 1 at 2.85 Å) and 3 Na (1 at 2.96 and 2 at 3.05 Å)"}, "shortest_distances_of_other_pairs_Å": {"Li–Li": 3.4, "Na–Li": 3.51, "Li–Pa": 3.63, "Na–Pa": 3.99}, "lowest_mixture_of_other_formulas": [{"formula": "Na2PaS3", "space_group": "C2/m", "share_of_atoms": 0.5, "formation_energy_eV_per_atom": -1.759, "structure_is_by_analogy": true}, {"formula": "Li3PaS4", "space_group": "P2/c", "share_of_atoms": 0.242, "formation_energy_eV_per_atom": -1.694, "structure_is_from": "Alexandria"}, {"formula": "Pa7S12", "space_group": "P-6", "share_of_atoms": 0.144, "formation_energy_eV_per_atom": -1.924, "structure_is_by_analogy": true}, {"formula": "Li2S", "space_group": "Fm-3m", "share_of_atoms": 0.114, "formation_energy_eV_per_atom": -1.511, "structure_is_from": "the Materials Project"}], "energy_above_that_mixture_meV_per_atom": 30}, "notes_on_the_results": {"notes": ["DFT reaches this structure both by itself and after a learned potential has taken the relaxation's first steps. No distortion of lower symmetry was looked for, except any that an order of spins or orbitals brings, so the crystal may be unstable against one.", "The crystal's relaxation moved far from the starting structure.", "Through its 6 S, Na shares edges with 4 Na, 1 Li and 5 Pa, and corners with 5 Li and 3 Pa. Through its 4 S, Li shares edges with 1 Na, 2 Li and 2 Pa, and corners with 5 Na, 2 Li (Li–S–Li 106°) and 1 Pa. Through its 6 S, Pa shares edges with 5 Na, 2 Li and 4 Pa, and corners with 3 Na and 1 Li.", "Spin–orbit coupling changes the gap by at most a third, and on average narrows the direct gaps by under a third of the least one, so the bands are taken not to be inverted by it."]}, "run_times": {"relaxation_and_ground_state": ["The learned potential PET-MAD, first guess at the structure, which DFT may not use (12 atoms): 13 s on 4 vCPUs (AMD EPYC).", "r²SCAN single point, 3 runs (12 atoms): from 20 s (36 k-points, spin-polarised) to 24 s (168 k-points, light settings) on 4 vCPUs (Intel Xeon), summing to 66 s.", "r²SCAN single point, 33 runs (spin-polarised): from 7 s (12 atoms, 168 k-points, light settings) to 56 s (24 atoms, 180 k-points) on 16 vCPUs, summing to 14 min.", "r²SCAN relaxation, 8 runs (spin-polarised): from 12 s (12 atoms, 60 k-points, 2 steps) to 1.9 min (24 atoms, 36 k-points, 11 steps) on 16 vCPUs (Intel Xeon), summing to 6.4 min.", "r²SCAN single point with band energies, 3 runs (24 atoms, spin-polarised): from 19 s (24 k-points, bands at 12 k-points) to 94 s (72 k-points, bands at 146 k-points) on 16 vCPUs (Intel Xeon), summing to 2.5 min.", "r²SCAN+SOC single point with band energies, 2 runs (24 atoms, 24 k-points): 74 s (bands at 12 k-points) and 2.5 min (with a search for the band edges over many further k-points) on 16 vCPUs (Intel Xeon).", "Together these used 7.0 vCPU-hours."]}}